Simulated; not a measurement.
{"formula": "Y3Ni2Sn4", "space_group": "C2/m", "property": "optical response and colour of a metal", "method": {"name": "r²SCAN", "program": "dft", "known_error": "In our tests on 21 metals, its reflectance near 633 nm missed the measured one by 4 percentage points in the median, but by 19 to 28 in copper, TiN and AuAl₂, and in an earlier test by 38 in VN."}, "notes": ["The spectrum is that of independent particles, without local fields or spin–orbit coupling. The free electrons' damping isn't calculated, but taken as 0.1 eV. The transitions between bands are smeared by 0.1 eV, and their lifetimes, which would smooth peaks and dips, are left out.", "A reflectance is a flat surface's at normal incidence, and the colour is that of its mirror reflection in daylight. They and ε are means over polarisations. The film is free-standing and has that mean ε, and the sunlight is AM1.5G. The sphere is far smaller than the wavelength, and a value for a range is a mean over photon energy. The dip is the lowest clear local minimum from 390 to 750 nm, and its place is only rough.", "The lowest plasmon is taken as the first energy at which ε₁ rises through zero with an ε₂ under 2, or under 5 if that zero is sharp. The strongest peak of energy loss can lie far higher. Over 8 eV ε₁ often grazes zero, so the plasmon can be many eV wide, and another zero could have counted. Its energy hasn't been tested against measurement."], "values": {"unscreened_plasma_energy_of_free_electrons_eV": 3.0, "least_unscreened_plasma_energy_over_polarisations_eV": 1.98, "polarisation_of_plasmon_and_onset": "in the direction in which the crystal conducts best", "lowest_plasmon_eV": 14.11, "interband_onset_eV": null, "reflectance_percent": {"450 nm": 48, "550 nm": 47, "633 nm": 44, "650 nm": 44}, "permittivity_at_633_nm": {"ε1": 6.4, "ε2": 14}, "dip_in_reflectance": {"wavelength_nm": 630, "reflectance_percent": 44}, "interband_ε2": {"0.5 eV": 36, "0.75 eV": 29, "1 eV": 24, "1.25 eV": 25, "1.5 eV": 20, "2 eV": 15, "3 eV": 15, "5 eV": 9.4}, "colour_CIELAB": {"L*": 74, "a*": -2, "b*": -1, "C*": 2}, "sunlight_absorbed_by_an_opaque_piece_percent": 50, "daylight_through_a_10_nm_film_percent": 27, "width_of_hyperbolic_range_eV": 0.0, "absorption_of_a_small_sphere_in_water_um2_per_um3": {"400 to 700 nm": 13, "700 to 1350 nm": 6.4}, "mean_interband_ε2_from_800_to_2500_nm": 26}, "structure": {"cell": {"a": 11.314, "b": 4.382, "c": 8.496, "beta": 105.03}, "sites": [["Y", "2a", 0, 0, 0], ["Y", "4i", 0.3715, 0, 0.3133], ["Ni", "4i", 0.2948, 0, 0.6072], ["Sn", "4i", 0.0877, 0, 0.3877], ["Sn", "4i", 0.2962, 0, 0.9128]], "relaxed_in": "r²SCAN", "starting_structure": "a calculated one from the Alexandria database"}, "ground_state": {"method": "r²SCAN", "program": "dft", "energy_above_hull_meV_per_atom": 9, "magnetic_order": "none"}, "notes_on_the_results": {"notes": ["The free electrons' plasma energy is 3.00 eV (3.6 along b, 3.2 at 12° from a and 2.0 at 27° from c). The plasmon is given for light polarised in the direction in which the crystal conducts best. That polarisation's ε₁ first rises through zero at 1.06 eV, but with an ε₂ of 22 that is too damped to count as a plasmon. The lowest zero that is sharp, or has little loss, is the plasmon at 14.11 eV.", "For light polarised in the direction in which the crystal conducts best, the ε₂ of the transitions between bands is already over 1 at 0.3 eV, the lowest energy that is looked at, so no onset is given. A clear window, in which it stays under 1 just above the plasmon, is looked for only where the plasmon lies under 5 eV.", "At 633 nm, depending on the polarisation, the reflectance runs from 40 to 49%, a contrast of 9 points.", "The absorption of a small sphere of it in water has no strong, clear peak between 0.5 and 5 eV, but rises to 57 μm² per μm³ by 5 eV. The sphere's plasmon needs ε₁ near −3.5 and a small ε₂.", "From 2.89 eV to 4.47 eV, ε₁ is negative for one polarisation and positive for another, and that is the widest of several such stretches. But to count as hyperbolic it has to be larger in size than ε₂ in both, and no such range is 0.05 eV wide. Within that stretch it comes nearest at 4.12 eV, where ε is −2.0 + 12i at 28° from c and 2.0 + 12i at 43° from a."]}, "run_times": {"this_property": ["r²SCAN single point with independent-particle optics (9 atoms, 300 k-points, 147 bands, k·p interpolation between the k-points): 3.5 min on 4 vCPUs (AMD EPYC)."]}}